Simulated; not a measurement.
{"formula": "SrTaO2N", "space_group": "Ama2", "property": "effective masses", "method": {"name": "r²SCAN without spin–orbit coupling or phonons, as the bare bands' conductivity masses, averaged over each edge's carriers at 300 K", "program": "The DFT code and BoltzTraP2 26.3.1", "known_error": "In our tests against HSE06 with spin–orbit coupling, r²SCAN's mean masses were 8% off for the electrons of 12 semiconductors and 13% off for the holes of nine, which were mostly too light."}, "notes": ["A carrier's mass is the harmonic mean over directions.", "The distance to the next band is the least at one k-point, among the states within 0.1 eV of the edge.", "Spin–orbit coupling on its heavy atoms can change the masses markedly.", "Coordinates of k are in the reciprocal axes of the conventional cell.", "The remaining notes are on the crystal's structure and ground state.", "The gap in r²SCAN is typically 20 to 30% too narrow, by our tests.", "With spin–orbit coupling a gap in r²SCAN is usually too narrow, so it needn't be nearer the real one than the gap without."], "caution": "Some of these results are doubtful; see the notes after them.", "structure": {"cell": {"a": 8.034, "b": 8.161, "c": 7.97}, "sites": [["Sr", "4b", 0.25, 0.0016, 0], ["Sr", "4b", 0.25, 0.0029, 0.4896], ["Ta", "8c", 0.008, 0.2586, 0.247], ["O", "4a", 0, 0, 0.2614], ["O", "4b", 0.25, 0.2583, 0.7912], ["O", "8c", 0.0375, 0.2571, 0.5025], ["N", "4a", 0, 0, 0.747], ["N", "4b", 0.25, 0.2445, 0.2176]], "relaxed_in": "r²SCAN", "starting_structure": "a calculated one from the Materials Project"}, "values": {"electron_mass_mₑ": 0.51, "electron_masses_by_direction_mₑ": {"along c": 0.38, "along b": 0.4, "along a": 1.3}, "electron_density_of_states_mass_mₑ": 1.4, "effective_density_of_conduction_states_at_300_K_per_cm3": 4.3e+19, "conduction_bottom_at": "near k = (0.17, 0, 0)", "distance_to_the_next_conduction_band_eV": 0.0, "hole_mass_mₑ": 1.2, "hole_masses_by_direction_mₑ": {"along a": 0.67, "along b": 0.98, "along c": 34}, "hole_density_of_states_mass_mₑ": 3.1, "effective_density_of_valence_states_at_300_K_per_cm3": 1.4e+20, "valence_top_at": "zone-boundary point k = (0, 1, 0)", "distance_to_the_next_valence_band_eV": 0.67}, "ground_state": {"method": "r²SCAN", "program": "dft", "energy_above_hull_meV_per_atom": 0, "magnetic_order": "none"}, "notes_on_the_results": {"notes": ["With spin–orbit coupling the conduction bottom is at Γ, so the electrons' masses may differ from these.", "The remaining notes are on the crystal's structure and ground state.", "The crystal's relaxation began in space group Pm with 20 atoms in the primitive cell, and ended within 0.03 Å of the higher symmetry of space group Ama2."]}, "run_times": {"this_property": ["r²SCAN single point with band energies, 6 runs (20 atoms, 36 k-points): from 16 s (bands at 63 k-points) to 59 s (bands at 320 k-points) on 16 vCPUs, summing to 3.2 min.", "r²SCAN single point with band energies (20 atoms, 36 k-points, bands at 1 k-point): 28 s on 4 vCPUs (Intel Xeon).", "BoltzTraP2, band interpolation and Boltzmann transport (20 atoms, 5 bands, 821 irreducible k-points): 29 s on 4 vCPUs (Intel Xeon).", "Together these used 55 vCPU-minutes."]}}